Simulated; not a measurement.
{"formula": "PbUO2(SeO3)2", "space_group": "Pmc2_1", "property": "point defect", "of": {"defect": "O vacancy", "site": ["O", "4c", 0.3518, 0.3509, 0.6135]}, "method": {"name": "DD-RSH-CAM supercell at one k-point, with the atoms held where r²SCAN left them after a search in PBEsol, and corrected for its size", "program": "VASP 6.6.1, with our DFT code for the band gap and the permittivities, and pydefect 0.10.1 for the correction", "known_error": "Seven anion vacancies' levels were 0.2 eV from measured ones on average."}, "notes": ["Only the nearest neighbours are listed, so longer bonds may be left out.", "The remaining notes are on the crystal's structure and ground state.", "Where empty 5f levels set the gap, that in r²SCAN can be far narrower than a hybrid functional's, and we haven't tested it against measurement.", "With spin–orbit coupling a gap in r²SCAN is usually too narrow, so it needn't be nearer the real one than the gap without."], "caution": "Some of these results are doubtful; see the notes after them.", "values": {"host_band_gap_eV": 5.38, "stable_charges": [2, 1, 0], "further_charges_may_be_stable": true, "transition_levels": [{"charges": "+2/+1", "above_valence_band_eV": 2.7, "below_conduction_band_eV": 2.68}, {"charges": "+1/0", "above_valence_band_eV": 2.87, "below_conduction_band_eV": 2.51}]}, "structure": {"cell": {"a": 11.955, "b": 5.922, "c": 11.464}, "sites": [["Pb", "2a", 0, 0.0082, 0], ["Pb", "2b", 0.5, 0.4377, 0.2003], ["U", "4c", 0.2481, 0.5039, 0.4454], ["Se", "2a", 0, 0.3531, 0.2516], ["Se", "2b", 0.5, 0.1043, 0.9326], ["Se", "4c", 0.2677, 0.1391, 0.669], ["O", "2a", 0, 0.0893, 0.1995], ["O", "2b", 0.5, 0.1993, 0.7948], ["O", "4c", 0.1073, 0.3318, 0.3503], ["O", "4c", 0.1529, 0.3249, 0.0313], ["O", "4c", 0.1652, 0.1975, 0.5692], ["O", "4c", 0.2197, 0.2508, 0.7951], ["O", "4c", 0.3463, 0.3406, 0.3589], ["O", "4c", 0.3518, 0.3509, 0.6135], ["O", "4c", 0.3902, 0.245, 0.9969]], "relaxed_in": "r²SCAN", "starting_structure": "a measured one from the Crystallography Open Database"}, "ground_state": {"method": "r²SCAN", "program": "our DFT code", "energy_above_hull_meV_per_atom": 0, "magnetic_order": "none"}, "notes_on_the_results": {"notes": ["Charges from +2 to 0 were calculated, in a supercell of 96 atoms whose images lie 11.8 Å apart. There, at one mean-value k-point, away from Γ, VASP relaxed eight defect structures with PBEsol, and then, with r²SCAN, the best at each charge that the defect held. A relaxation stops, often at its first step in the second functional, once it is predicted to gain under 4 meV more in the first or 8 meV in the second, and that gain is counted. One that runs out of steps may have up to 50 meV left. The size correction (after Kumagai and Oba) uses a static permittivity of 8.1 to 18.6 by axis. Of two sites it is on the one that is lowest at a charge of +2, by 0.40 eV in PBEsol. Its other charges were started only there, and on another site its levels may differ. Of the nine sites that O has, only three were calculated.", "VASP then ran DD-RSH-CAM on three of the defect's structures and on the perfect cell, with the atoms held. Those are the states that were stable in r²SCAN or might become so, and the hybrid hasn't tested any other charge. The valence-band top is the perfect cell's highest level, moved by r²SCAN's step from its k-point to the true top, and the gap of 5.4 eV is DD-RSH-CAM's by our DFT code. These values leave out spin–orbit coupling, which narrows the ground state's gap by 0.19 eV. DD-RSH-CAM's share of exact exchange falls from 100% at short range to 26% at long range, which is the inverse of the crystal's electronic permittivity, and is half way between at 0.4 Å. Where a band edge is made of f levels, DD-RSH-CAM's gap can be far too wide. In our tests of CeO₂ and ThO₂, whose f shells are empty, it is 5.0 and 7.3 eV, where HSE06 gives 3.6 and 6.1.", "As the Fermi level rises through the gap, the defect's charge goes from +2 to +1, then 0. (+2/+1) lies 2.70 eV above the valence-band top and 2.68 eV below the conduction-band bottom. (+1/0) lies 2.87 eV above the valence-band top and 2.51 eV below the conduction-band bottom. No negative state was found to be stable in the gap.", "Counting from the valence-band top, the study from r²SCAN's energies, in HSE06's gap of 3.5 eV, has (+2/0) at 1.88 eV. That puts (+2/0) 1.67 eV below HSE06's conduction-band bottom.", "At a charge of +2, one Se atom nearby moves 1.2 Å away from the site, and then has 3 O at 1.67 to 1.91 Å. At a charge of +1, with one unpaired electron and 59% of the atoms' spin on one Se, its nearest Se (at first 1.73 Å away) moves about 0.65 Å outwards. At a charge of 0, its nearest Se (at first 1.73 Å away) moves about 0.35 Å inwards.", "At a charge of 0, DD-RSH-CAM leaves a force of 1.5 eV/Å, net of any in the perfect cell, on an atom, so that state might gain up to some tenths of an eV by relaxing.", "It didn't settle on every site, so a lower one may have been missed. Much of the conduction-band bottom lies on U, whose 5f levels r²SCAN misplaces, so the defect's levels are less sure than usual. No run was made at a negative charge, since the search stops where PBEsol shows no level of the defect's own for more electrons, so such a state isn't ruled out.", "The charge +1 is stable by only 0.08 eV, which is within this method's error, so it may not be stable at all.", "The remaining notes are on the crystal's structure and ground state.", "The ground state's band edges weren't searched for again with spin–orbit coupling, so its gap with that may be too wide."]}, "run_times": {"this_property": ["Our DFT code, r²SCAN DFPT permittivity and Born charges with their ground state (48 atoms, 24 k-points, 96-point k-mesh for the field's response in a reduced basis): 16 min on 16 vCPUs (AMD EPYC).", "Our DFT code, RPA@r²SCAN dielectric matrix at one q-point with its ground state (48 atoms, 2 k-points, 3,385 empty bands, 100 eV screening cutoff): 4.9 min on 16 vCPUs (AMD EPYC).", "Our DFT code, DD-RSH-CAM single point (48 atoms, 8 k-points): 12 min on 32 vCPUs (Intel Xeon).", "Our DFT code, r²SCAN single point (48 atoms, 12 k-points): 48 s on 4 vCPUs (AMD EPYC).", "Our DFT code, HSE06 single point (48 atoms, 8 k-points): 4.3 min on 32 vCPUs (AMD EPYC).", "Our DFT code, r²SCAN single point with band energies (48 atoms, 45 k-points, bands at 4 k-points): 28 s on 16 vCPUs (AMD EPYC).", "Our DFT code, r²SCAN DFPT Γ-point phonons, permittivity and Born charges with their ground state (48 atoms, 24 k-points, 96-point k-mesh for the field's response in a reduced basis): 5.6 h on 16 vCPUs (AMD EPYC).", "pydefect, finite-size charge corrections, 10 runs: 2 to 4 s each on 4 vCPUs, summing to 29 s.", "Its runs, timed or not, include those on the perfect crystal, and the semilocal search for the defect's structures."]}}